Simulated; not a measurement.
{"guest": "H", "face": "Rh(110)", "about": "H in place of Rh, from the face inwards. That bears on whether it gathers at the face of a growing film of Rh, or is buried in it.", "method": "Plane-wave PAW DFT in VASP 6.6.1, with its usual datasets at 450 eV. rev-vdW-DF2 made the structures, from the proposals of the learned potential PET-MAD. RPBE, BEEF-vdW and r²SCAN+rVV10 are single points on those, with all lengths scaled to each one's own lattice. The face is an ideal one, in a small cell with no other defect, and energies are electronic unless they say otherwise. The slab is Rh48, 9.3 Å thick with its lowest 12 atoms held, in a cell of 0.61 nm² by 22.9 Å. Its k-mesh is 3×3 for structures and 4×4 shifted for energies, which are extrapolated from a Gaussian smearing of 0.2 eV, and have a dipole correction. The slab's runs have no spin, and each state was tested for a magnet from one start in rev-vdW-DF2. Against rev-vdW-DF2's, lengths are +1.2% in RPBE, +1.2% in BEEF-vdW, -0.3% in r²SCAN+rVV10. The guest is counted from ½ H2, in the gas, and the atom that it replaces from solid Rh.", "search": "One Rh atom was replaced in each of 4 of its planes. At each site, PET-MAD relaxed 32 starts up to 1.5 Å off the site, and DFT the lowest one or two that stayed within 2.4 Å of it and left the other atoms on theirs. Any structure in which whole planes of the film had slid was set aside, even if lower, since these values are for the unfaulted film. The guest may be lower between the atoms, on top of the face, or where a neighbour has filled the site, none of which is sought here, and nor is any barrier.", "known_errors": ["Our check against measurements, mostly quoted ones, had only lone atoms in pure metals, with no halogen and only two on a lattice site. It added the interstitials' zero-point energies. For the deepest H's energy against the enthalpy of solution in the bulk, in 14 cases (H), rev-vdW-DF2 was off by a mean 0.11 eV (24% of their mean size), and by 21% in the changes between them, which met our mark. The first figure is 42% in RPBE, 52% in BEEF-vdW and 23% in r²SCAN+rVV10. For the face's state against the deepest, beside the enthalpy of segregation, in 15 cases (C, S, Si and H), rev-vdW-DF2 was off by a mean 0.29 eV (23% of their mean size), and by 56% in the changes between them, which missed our mark. The first figure is 25% in RPBE, 25% in BEEF-vdW and 30% in r²SCAN+rVV10. Those on a lattice site were off by 0.70 eV (50%) and 0.75 eV (79%), against measurements that we had marked beforehand as weak.", "In random samples, the differences between a case's states and tops moved by a mean 0.01 eV (1% of their mean size) and at most 0.10 eV, in 174 cases, with two more k-points each way in rev-vdW-DF2. Lone atoms' formation energies then moved by a mean 0.01 eV (1% of their mean size) and at most 0.14 eV, in 171 cases. The Bader charges' grid wasn't tested.", "Our DFT code, a second code with its own datasets, differed on the energies between states and tops by a mean 0.02 eV (1% of their mean size) and at most 0.14 eV, in 122 cases, and in r²SCAN+rVV10 by a mean 0.02 eV (1% of their mean size) and at most 0.15 eV, in 122 cases. It didn't repeat the formation energies.", "On lattice sites, a larger slab moved those differences in rev-vdW-DF2 by a mean 0.11 eV (13% of their mean size) and at most 0.53 eV, in 18 cases, and the formation energies by a mean 0.09 eV (5% of their mean size) and at most 0.59 eV, in 20 cases.", "Between the atoms, a larger slab moved those differences in rev-vdW-DF2 by a mean 0.08 eV (4% of their mean size) and at most 0.37 eV, in 9 cases, and the formation energies by a mean 0.05 eV (4% of their mean size) and at most 0.20 eV, in 9 cases.", "With three times the starts, on the same potential, 1 of 119 states and 1 of 15 tops were new or over 0.05 eV lower."], "sites": [{"site_under_the_outermost_atoms_Å": 0.0, "the_guest_lies": "at the side of the vacancy, whose own cost these energies include", "formation_energy_eV": {"rev-vdW-DF2": 0.13, "RPBE": 0.22, "BEEF-vdW": 0.26, "r²SCAN+rVV10": 0.05, "range": "0.21 eV, 127% of their mean size", "signs": "agree"}, "energy_over_that_at_5.2_Å_eV": {"rev-vdW-DF2": -1.51, "RPBE": -1.31, "BEEF-vdW": -1.41, "r²SCAN+rVV10": -1.5, "range": "0.20 eV, 14% of their mean size", "signs": "agree"}, "in_rev-vdW-DF2": {"move_off_the_site_Å": 1.56, "height_over_the_clean_face's_outermost_atoms_Å": 0.26, "nearest_neighbours_Å": {"Rh": [1.75, 1.77]}, "bader_charge_e": -0.13, "largest_move_of_a_film_atom_Å": 0.07, "it_and_its_neighbours_Å": "H 0.00 0.00 0.26; Rh -0.92 -0.38 -1.17; Rh 1.34 -1.12 -0.02"}}, {"site_under_the_outermost_atoms_Å": 1.2, "the_guest_lies": "at the side of the vacancy, whose own cost these energies include", "formation_energy_eV": {"rev-vdW-DF2": 1.12, "RPBE": 1.1, "BEEF-vdW": 1.16, "r²SCAN+rVV10": 0.99, "range": "0.17 eV, 16% of their mean size", "signs": "agree"}, "energy_over_that_at_5.2_Å_eV": {"rev-vdW-DF2": -0.51, "RPBE": -0.43, "BEEF-vdW": -0.51, "r²SCAN+rVV10": -0.56, "range": "0.13 eV, 26% of their mean size", "signs": "agree"}, "in_rev-vdW-DF2": {"move_off_the_site_Å": 1.8, "height_over_the_clean_face's_outermost_atoms_Å": 0.39, "nearest_neighbours_Å": {"Rh": [1.78, 1.79]}, "bader_charge_e": -0.15, "largest_move_of_a_film_atom_Å": 0.26, "it_and_its_neighbours_Å": "H 0.00 0.00 0.39; Rh 1.72 0.19 -0.06; Rh -1.46 -0.93 -0.06"}}, {"site_under_the_outermost_atoms_Å": 4.0, "the_guest_lies": "at the side of the vacancy, whose own cost these energies include", "formation_energy_eV": {"rev-vdW-DF2": 1.62, "RPBE": 1.53, "BEEF-vdW": 1.65, "r²SCAN+rVV10": 1.54, "range": "0.12 eV, 8% of their mean size", "signs": "agree"}, "energy_over_that_at_5.2_Å_eV": {"rev-vdW-DF2": -0.01, "RPBE": -0.01, "BEEF-vdW": -0.01, "r²SCAN+rVV10": -0.01, "range": "0.00 eV, of values near zero", "signs": "too near zero to tell"}, "in_rev-vdW-DF2": {"move_off_the_site_Å": 1.18, "height_over_the_clean_face's_outermost_atoms_Å": -4.93, "nearest_neighbours_Å": {"Rh": [1.82, 1.84, 1.84]}, "bader_charge_e": -0.07, "largest_move_of_a_film_atom_Å": 0.09, "it_and_its_neighbours_Å": "H 0.00 0.00 -4.93; Rh -0.63 -0.22 -6.63; Rh 0.71 1.68 -5.21; Rh 1.61 -0.86 -5.21"}}, {"site_under_the_outermost_atoms_Å": 5.2, "the_guest_lies": "at the side of the vacancy, whose own cost these energies include", "formation_energy_eV": {"rev-vdW-DF2": 1.63, "RPBE": 1.53, "BEEF-vdW": 1.67, "r²SCAN+rVV10": 1.55, "range": "0.14 eV, 9% of their mean size", "signs": "agree"}, "in_rev-vdW-DF2": {"move_off_the_site_Å": 1.13, "height_over_the_clean_face's_outermost_atoms_Å": -4.31, "nearest_neighbours_Å": {"Rh": [1.83, 1.83, 1.84]}, "bader_charge_e": -0.07, "largest_move_of_a_film_atom_Å": 0.07, "it_and_its_neighbours_Å": "H 0.00 0.00 -4.31; Rh -0.65 -0.23 -2.61; Rh 0.69 1.67 -4.01; Rh 1.59 -0.86 -4.01"}}], "run_times": ["rev-vdW-DF2 single points on a crystal at several volumes in VASP (1 atoms): 361 s on 16 vCPUs (AMD EPYC).", "RPBE single points on a crystal at several volumes in VASP (1 atoms): 28 s on 16 vCPUs (Intel Xeon).", "BEEF-vdW single points on a crystal at several volumes in VASP (1 atoms): 242 s on 16 vCPUs (Intel Xeon).", "r²SCAN+rVV10 single points on a crystal at several volumes in VASP (1 atoms): 82 s on 16 vCPUs (AMD EPYC).", "a search with the learned potential PET-MAD, 5 runs (48 atoms): 38 to 74 s each on 16 vCPUs (AMD EPYC).", "rev-vdW-DF2 relaxation of a slab in VASP, with the learned potential PET-MAD choosing the steps, 10 runs (48 atoms): 721 to 1,240 s each on 16 vCPUs (AMD EPYC, Intel Xeon).", "rev-vdW-DF2 single point on a slab in VASP, with Bader's charges by critic2, 9 runs (48 atoms): 458 to 791 s each on 16 vCPUs (AMD EPYC, Intel Xeon).", "RPBE, BEEF-vdW and r²SCAN+rVV10 single points on a slab in VASP, 5 runs (48 atoms): 1,855 to 3,915 s each on 16 vCPUs (AMD EPYC).", "rev-vdW-DF2 test for spin in VASP, 5 runs (48 atoms): 2,664 to 7,636 s each on 16 vCPUs (AMD EPYC, Intel Xeon).", "rev-vdW-DF2 relaxation of a molecule, and its single points in four functionals, in VASP (2 atoms): 132 s on 16 vCPUs (AMD EPYC)."]}